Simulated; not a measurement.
{"formula": "AuCrO4", "space_group": "P2_1/m", "property": "Mössbauer parameters", "of": {"nucleus": "197Au"}, "method": {"name": "r²SCAN", "program": "dft", "known_error": "Those of linear gold(I) were 11 to 38% too small, and those of square-planar gold(III) up to 1.9 mm/s off, most of all where the measured one is near zero. These runs use the DFT code's usual PAW data, as the ground state did."}, "notes": ["The hyperfine field rests on the calculated magnetic order, leaves out its orbital and dipolar parts, which can be as large, and isn't given as a value. It has hardly been tested at this nucleus, and may be several times off.", "Spin–orbit coupling is left out, which can move the gradients at and beside Au. In our tests it moved some heavy elements' by next to nothing, and Bi's in Bi₂Se₃ by over half.", "The gradients are those of the magnetic state, whose order, uneven filling of the orbitals or slight distortion can give a site a gradient or an asymmetry that the structure's symmetry forbids.", "The line was fitted to shifts from −1.47 to +2.45 mm/s, so one outside that range may be further off.", "The remaining notes are on the crystal's structure and ground state.", "r²SCAN+U can choose the wrong magnetic order, or give one to a crystal that really has none."], "caution": "The crystal's structure or ground state is in some doubt; see the notes after the results.", "values": {"sites": {"Au": {"isomer_shift_mm_per_s": null, "quadrupole_splitting_mm_per_s": 1.16, "Vzz_1e21_V_per_m2": 10.9, "asymmetry": 0.16, "Vzz_axis": "at 89° to its shortest bond (to O)", "contact_hyperfine_field_T": null}}}, "structure": {"cell": {"a": 4.864, "b": 7.319, "c": 5.204, "beta": 109.3}, "sites": [["Au", "2a", 0, 0, 0], ["Cr", "2e", 0.4028, 0.25, 0.6985], ["O", "2e", 0.364, 0.25, 0.3827], ["O", "2e", 0.7768, 0.25, 0.8964], ["O", "4f", 0.2561, 0.0619, 0.7706]], "relaxed_in": "r²SCAN+U (U = 1 eV on Cr)", "starting_structure": "a calculated one from the Alexandria database"}, "ground_state": {"method": "r²SCAN+U", "program": "dft", "energy_above_hull_meV_per_atom": 86, "magnetic_order": "antiferromagnetic"}, "notes_on_the_results": {"notes": ["The parameters are for atoms at rest. Velocities are for the γ ray of 77.3 keV. They are calculated without the U, on the structure and in the magnetic order that r²SCAN+U gave. The splitting has the sign of eQVzz, for the ground level's tabulated quadrupole moment Q of +547 mb (Stone, IAEA, INDC(NDS)-0833, 2021).", "At Au the isomer shift comes out as −2.73 mm/s.", "At Au the calculation gives a contact hyperfine field of size 33.0 T.", "By Löwdin's projections in the DFT code, Au's d orbitals hold 9.18 electrons, and dxy + dx²−y² − (dxz + dyz)/2 − dz² is −0.26, with z along the axis of Vzz. These counts move charge from anions to cations, so they compare only between sites with like neighbours, and to about 0.03 electron. A positive imbalance makes Vzz more positive, but uneven p orbitals, which aren't counted, often outweigh it.", "The isomer shift is against a source in Pt, from the density at the nucleus by a straight line that is fitted to the measured shifts of 12 sites. It misses those by nearly a fifth of their range, so the shift isn't given as a value.", "The remaining notes are on the crystal's structure and ground state.", "The crystal's relaxation began in space group Cmcm with 12 atoms in the primitive cell, and didn't keep that symmetry.", "Where a spin is spread over several atoms, as here, the gap in r²SCAN+U was mostly from a tenth to nearly all of HSE06's in our tests."]}, "run_times": {"this_property": ["r²SCAN single point with electric field gradients (24 atoms, 112 k-points, spin-polarised): 34 s on 16 vCPUs (Intel Xeon).", "r²SCAN single point, 2 runs (24 atoms, spin-polarised): 11 s (36 k-points) and 24 s (112 k-points) on 16 vCPUs (AMD EPYC).", "r²SCAN single point (24 atoms, 112 k-points, spin-polarised): 34 s on 16 vCPUs (AMD EPYC).", "Together these used 27 vCPU-minutes."]}}